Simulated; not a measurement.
{"formula": "RbNa2SbS4", "space_group": "I-42m", "property": "refractive index and optical absorption", "method": {"name": "r²SCAN+rVV10 by independent particles, moved to HSE06's gap, without excitons, local fields, phonons or spin–orbit coupling", "program": "dft", "known_error": "In our tests on 54 crystals with direct gaps over 1.2 eV, it missed the refractive index measured below the gap by 3% on average, while Abbe numbers were about a quarter too high, and absorption near the edge was often only half the measured."}, "notes": ["If p, d or f levels of Sb form a band edge, spin–orbit coupling mixes them, which can brighten a weak or forbidden transition, though not one that parity forbids, and can shrink the spread between polarisations.", "The onsets share the error of HSE06's gap. In our tests on 150 semiconductors to which it gave 1 to 4 eV, HSE06 missed the measured gap by 0.3 eV on average, and was up to about 1 eV too narrow in ionic ones.", "Coordinates of k are in the reciprocal axes of the conventional cell.", "The remaining notes are on the crystal's structure and ground state.", "The gap in r²SCAN+rVV10 is typically 20 to 30% too narrow, by our tests."], "values": {"refractive_index_at_long_wavelengths": 1.99, "electronic_permittivity": 3.94, "refractive_index_at_589_nm": 2.06, "refractive_index_at_589_nm_by_polarisation": {"across c": 2.08, "along c": 2.04}, "birefringence_at_long_wavelengths": 0.033, "birefringence_at_589_nm": 0.036, "abbe_number": 17, "onset_of_direct_absorption_at_1_per_μm_eV": 3.76, "onset_above_band_gap_eV": 0.25, "onset_of_direct_absorption_at_10_per_μm_eV": 4.01, "direct_absorption_at_589_nm_per_μm": 0, "efficiency_of_an_ideal_solar_cell_0.5_μm_thick_by_direct_absorption_percent": 0.4}, "structure": {"cell": {"a": 7.254, "c": 8.441}, "sites": [["Rb", "2a", 0, 0, 0], ["Na", "4d", 0, 0.5, 0.25], ["Sb", "2b", 0, 0, 0.5], ["S", "8i", 0.1896, 0.1896, 0.3456]], "relaxed_in": "r²SCAN+rVV10", "starting_structure": "a calculated one, made by putting other elements into a structure from the Materials Project or the Crystallography Open Database and relaxing it with the learned potential PET-OMat"}, "ground_state": {"method": "r²SCAN+rVV10", "program": "dft", "energy_above_hull_meV_per_atom": 0, "magnetic_order": "none"}, "notes_on_the_results": {"notes": ["Every transition is moved up by 0.79 eV, which makes the least direct gap 3.52 eV, as in HSE06. That is also its band gap.", "The transition across r²SCAN+rVV10's least direct gap, at the zone-boundary point k = (0, 0, 1), is forbidden or nearly so: its Kane energy 2|p|²/m is under 0.01 eV. The first transition at that point whose mean Kane energy is 1 eV or more lies 1.97 eV higher.", "Some polarisation reaches 1 per μm at 3.74 eV, and at 3.85 eV all of them do, a spread of 0.11 eV. By axis, it is first reached at 3.85 eV across c and 3.74 eV along c.", "Up to 11 eV, the mean ε₂, smoothed by 0.1 eV, has peaks of 3.6 at 4.4 eV, 9.7 at 6.8 eV and 6.0 at 8.6 eV."]}, "run_times": {"this_property": ["HSE06 single point with band energies (8 atoms, 75 k-points, bands at 4 k-points): 20 s on 16 vCPUs (AMD EPYC).", "r²SCAN+rVV10 single point with independent-particle optics (8 atoms, 72 k-points, 36-point k-mesh for the optics, 74 bands, k·p interpolation between the k-points): 27 s on 4 vCPUs (AMD EPYC).", "r²SCAN+rVV10 single point with independent-particle optics (8 atoms, 72 k-points, 1 k-point for the optics, 18 empty bands): 14 s on 4 vCPUs (AMD EPYC).", "Together these used 8.1 vCPU-minutes."]}}